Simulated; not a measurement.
{"series": "The resistivity of foreign atoms on the Si site of WSi2", "what_changes": "the foreign element", "about": "These values are gathered from the members' own records, and the series may have further members that aren't given here. A pair of members is compared in the methods that have both. The methods disagree on it if two put it in opposite orders, each by more than any stated margin, and it's otherwise too close to tell if one is within that margin. Signs are counted likewise. A percentage is null where the mean size is within the margin. Agreement between methods doesn't show that they're right.", "quantities": [{"quantity": "the added resistivity in the dilute limit, in µΩ·cm per at.%, as a mean over directions", "methods_and_checks": ["The cold residual resistivity of a lone relaxed defect, by plane-wave PAW DFT, with no spin–orbit coupling. This method passed its lab check on elemental metals. The main method differed from the measured residual resistivities of 67 solutes and vacancies, in 12 elemental metals, by 30% on average, where our limit for passing is 35%. The 6 vacancies were off by a factor of 1.6 on average (5 too high), and the 12 solutes in cobalt by a factor of 1.6 on average (11 too low). The worst was a magnetic solute, too low by a factor of 4.9 in r²SCAN, but within a quarter in three other functionals. The main method differed from 6 less certain values, among them Ru's only two, by a factor of 2.3 on average. We found no measurement for Rh, Ir or a compound."], "members": [{"member": "H bound to a vacancy on the Si site", "note": "Defects add very much in this crystal, as they do in semimetals. The value is only the slope at vanishing concentration, with the pure, cold crystal's Fermi level. A whole at.% would shift and blur the bands, and may add far less, as it may at room temperature. The small cell's value is 59% higher, so the large one's may not have converged. In r²SCAN, PBEsol, RPBE and LAK the program warns that the defect's disturbance fills the supercell.", "r²SCAN": 97.3, "PBEsol": 81.8, "RPBE": 87.3, "LAK": 108.0}, {"member": "B", "note": "Defects add very much in this crystal, as they do in semimetals. The value is only the slope at vanishing concentration, with the pure, cold crystal's Fermi level. A whole at.% would shift and blur the bands, and may add far less, as it may at room temperature. The small cell's value is 66% higher, so the large one's may not have converged. In r²SCAN, PBEsol, RPBE and LAK the program warns that the defect's disturbance fills the supercell.", "r²SCAN": 8.58, "PBEsol": 7.13, "RPBE": 7.5, "LAK": 9.45}, {"member": "C", "note": "Defects add very much in this crystal, as they do in semimetals. The value is only the slope at vanishing concentration, with the pure, cold crystal's Fermi level. A whole at.% would shift and blur the bands, and may add far less, as it may at room temperature.", "r²SCAN": 6.75, "PBEsol": 6.39, "RPBE": 6.53, "LAK": 7.34}, {"member": "N bound to a vacancy on the Si site", "note": "Defects add very much in this crystal, as they do in semimetals. The value is only the slope at vanishing concentration, with the pure, cold crystal's Fermi level. A whole at.% would shift and blur the bands, and may add far less, as it may at room temperature. The small cell's value is 32% higher, so the large one's may not have converged. In r²SCAN, PBEsol, RPBE and LAK the program warns that the defect's disturbance fills the supercell.", "r²SCAN": 20.1, "PBEsol": 18.1, "RPBE": 18.8, "LAK": 22.3}, {"member": "O bound to a vacancy on the Si site", "note": "Defects add very much in this crystal, as they do in semimetals. The value is only the slope at vanishing concentration, with the pure, cold crystal's Fermi level. A whole at.% would shift and blur the bands, and may add far less, as it may at room temperature. The small cell's value is 38% higher, so the large one's may not have converged. In r²SCAN, PBEsol, RPBE and LAK the program warns that the defect's disturbance fills the supercell.", "r²SCAN": 71.7, "PBEsol": 66.0, "RPBE": 67.9, "LAK": 75.4}, {"member": "F", "note": "Defects add very much in this crystal, as they do in semimetals. The value is only the slope at vanishing concentration, with the pure, cold crystal's Fermi level. A whole at.% would shift and blur the bands, and may add far less, as it may at room temperature. The small cell's value is 44% higher, so the large one's may not have converged. In r²SCAN, PBEsol, RPBE and LAK the program warns that the defect's disturbance fills the supercell.", "r²SCAN": 167.0, "PBEsol": 142.0, "RPBE": 149.0, "LAK": 185.0}, {"member": "Al", "note": "Defects add very much in this crystal, as they do in semimetals. The value is only the slope at vanishing concentration, with the pure, cold crystal's Fermi level. A whole at.% would shift and blur the bands, and may add far less, as it may at room temperature. The small cell's value is 70% higher, so the large one's may not have converged. In r²SCAN, PBEsol, RPBE and LAK the program warns that the defect's disturbance fills the supercell.", "r²SCAN": 7.7, "PBEsol": 6.47, "RPBE": 6.86, "LAK": 8.5}, {"member": "P", "note": "Defects add very much in this crystal, as they do in semimetals. The value is only the slope at vanishing concentration, with the pure, cold crystal's Fermi level. A whole at.% would shift and blur the bands, and may add far less, as it may at room temperature. The small cell's value is 73% higher, so the large one's may not have converged. In r²SCAN, PBEsol, RPBE and LAK the program warns that the defect's disturbance fills the supercell.", "r²SCAN": 7.7, "PBEsol": 6.31, "RPBE": 6.75, "LAK": 8.67}, {"member": "Cl", "note": "Defects add very much in this crystal, as they do in semimetals. The value is only the slope at vanishing concentration, with the pure, cold crystal's Fermi level. A whole at.% would shift and blur the bands, and may add far less, as it may at room temperature.", "r²SCAN": 204.0, "PBEsol": 174.0, "RPBE": 199.0, "LAK": 237.0}, {"member": "Ti", "note": "Defects add very much in this crystal, as they do in semimetals. The value is only the slope at vanishing concentration, with the pure, cold crystal's Fermi level. A whole at.% would shift and blur the bands, and may add far less, as it may at room temperature.", "r²SCAN": 12.2, "PBEsol": 13.3, "RPBE": 12.6, "LAK": 11.1}, {"member": "Co", "r²SCAN": 98.6, "PBEsol": 206.0, "RPBE": 141.0}, {"member": "Ni", "note": "Defects add very much in this crystal, as they do in semimetals. The value is only the slope at vanishing concentration, with the pure, cold crystal's Fermi level. A whole at.% would shift and blur the bands, and may add far less, as it may at room temperature. The small cell's value is 16% higher, so the large one's may not have converged. Spin–orbit coupling, which these values lack, raises the small cell's by 16%. In r²SCAN, PBEsol, RPBE and LAK the program warns that the defect's disturbance fills the supercell.", "r²SCAN": 157.0, "PBEsol": 134.0, "RPBE": 143.0, "LAK": 173.0}, {"member": "Cu", "note": "Defects add very much in this crystal, as they do in semimetals. The value is only the slope at vanishing concentration, with the pure, cold crystal's Fermi level. A whole at.% would shift and blur the bands, and may add far less, as it may at room temperature. The small cell's value is 76% higher, so the large one's may not have converged. In r²SCAN, PBEsol, RPBE and LAK the program warns that the defect's disturbance fills the supercell.", "r²SCAN": 66.3, "PBEsol": 55.5, "RPBE": 59.5, "LAK": 74.5}, {"member": "Ge", "note": "Defects add very much in this crystal, as they do in semimetals. The value is only the slope at vanishing concentration, with the pure, cold crystal's Fermi level. A whole at.% would shift and blur the bands, and may add far less, as it may at room temperature. The small cell's value is 32% lower, so the large one's may not have converged.", "r²SCAN": 0.146, "PBEsol": 0.159, "RPBE": 0.151, "LAK": 0.138}, {"member": "Pt", "note": "Defects add very much in this crystal, as they do in semimetals. The value is only the slope at vanishing concentration, with the pure, cold crystal's Fermi level. A whole at.% would shift and blur the bands, and may add far less, as it may at room temperature. The small cell's value is 22% higher, so the large one's may not have converged. In r²SCAN, PBEsol, RPBE and LAK the program warns that the defect's disturbance fills the supercell.", "r²SCAN": 164.0, "PBEsol": 144.0, "RPBE": 151.0, "LAK": 181.0}], "agreement": {"margin": 0.1, "PBEsol against r²SCAN": {"on_each_member's_sign": {"agree": 15, "disagree": 0}, "on_each_pair's_order": {"agree": 97, "disagree": 5, "too_close_to_tell": 3}, "mean_difference": -1.86, "mean_absolute_difference_as_percent_of_the_mean_size": 22.5, "mean_absolute_difference_in_changes_between_members_as_percent_of_their_mean_size": 32.4}, "RPBE against r²SCAN": {"on_each_member's_sign": {"agree": 15, "disagree": 0}, "on_each_pair's_order": {"agree": 103, "disagree": 1, "too_close_to_tell": 1}, "mean_difference": -2.15, "mean_absolute_difference_as_percent_of_the_mean_size": 10.8, "mean_absolute_difference_in_changes_between_members_as_percent_of_their_mean_size": 15.1}, "LAK against r²SCAN": {"on_each_member's_sign": {"agree": 14, "disagree": 0}, "on_each_pair's_order": {"agree": 90, "disagree": 0, "too_close_to_tell": 1}, "mean_difference": 7.92, "mean_absolute_difference_as_percent_of_the_mean_size": 11.4, "mean_absolute_difference_in_changes_between_members_as_percent_of_their_mean_size": 12.8}}}]}